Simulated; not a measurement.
{"formula": "C10H16F6N10O2Si", "space_group": "P-1", "property": "spin–orbit splittings at the band edges", "method": {"name": "r²SCAN with spin–orbit coupling", "program": "dft", "known_error": "In our tests on 11 semiconductors with no atom heavier than tellurium, r²SCAN's split-off energies were typically 5% under the measured ones (in Carrier and Wei, arXiv:cond-mat/0403409), while its gaps are usually too narrow, and its spin splittings have had only one test against measurement (Sakano et al., arXiv:1205.3005)."}, "notes": ["The bands, and so the gap, were made self-consistent with spin–orbit coupling, with no atom moved.", "The crystal has an inversion, which with time reversal keeps every level twofold, so no band's spins are split.", "Coordinates of k are in the reciprocal axes of the conventional cell.", "The remaining notes are on the crystal's structure and ground state.", "In a crystal of molecules, the gap in r²SCAN+rVV10 was typically 35 to 45% narrower than by G₀W₀ in our tests."], "values": {"r²SCAN_gap_without_the_coupling_eV": 3.76, "r²SCAN_gap_with_the_coupling_eV": 3.76, "valence_top_at": "zone-boundary point k = (0, 0, 0.5)", "conduction_bottom_at": "near k = (0.29, 0.08, −0.08)", "valence_spin_splitting_meV": 0, "valence_spin_splitting_coefficient_α_eV_Å": 0, "conduction_spin_splitting_meV": 0, "conduction_spin_splitting_coefficient_α_eV_Å": 0}, "structure": {"cell": {"a": 5.604, "b": 7.587, "c": 9.96, "alpha": 81.25, "beta": 85.33, "gamma": 73.05}, "sites": [["Si", "1a", 0, 0, 0], ["C", "2i", 0.1831, 0.6906, 0.7436], ["C", "2i", 0.3221, 0.7978, 0.5425], ["C", "2i", 0.3911, 0.45, 0.3223], ["C", "2i", 0.4404, 0.1647, 0.6382], ["C", "2i", 0.4393, 0.3253, 0.4433], ["O", "2i", 0.3669, 0.342, 0.9969], ["N", "2i", 0.128, 0.8099, 0.6334], ["N", "2i", 0.178, 0.5754, 0.2927], ["N", "2i", 0.2925, 0.3004, 0.5578], ["N", "2i", 0.3264, 0.8996, 0.4183], ["N", "2i", 0.4083, 0.5666, 0.7675], ["H", "2i", 0.0293, 0.5958, 0.3619], ["H", "2i", 0.0426, 0.6883, 0.8243], ["H", "2i", 0.1552, 0.6568, 0.2006], ["H", "2i", 0.176, 1.0038, 0.3772], ["H", "2i", 0.2292, 0.2935, 0.9832], ["H", "2i", 0.3881, 0.1068, 0.7386], ["H", "2i", 0.4206, 0.4754, 0.8599], ["H", "2i", 0.5018, 0.2321, 0.0276], ["F", "2i", 0.0378, 0.7654, 0.0401], ["F", "2i", 0.1708, 0.9931, 0.1323], ["F", "2i", 0.2639, 0.9548, 0.8995]], "relaxed_in": "r²SCAN+rVV10", "starting_structure": "a measured one from the Crystallography Open Database"}, "ground_state": {"method": "r²SCAN+rVV10", "program": "dft", "energy_above_hull_meV_per_atom": 103, "magnetic_order": "none"}, "notes_on_the_results": {"notes": ["Without the coupling, neither edge is a threefold level that lies clear of the other bands, so no split-off energy is given.", "The remaining notes are on the crystal's structure and ground state.", "Its volume ends 6% smaller than in the measured structure from which it began. The calculation leaves out thermal and zero-point expansion."]}, "run_times": {"this_property": ["r²SCAN single point, 2 runs (45 atoms): 6 s (24 k-points) and 14 s (105 k-points) on 16 vCPUs (AMD EPYC).", "r²SCAN single point with band energies, 3 runs (45 atoms, 24 k-points): from 9 s (bands at 15 k-points) to 25 s (bands at 114 k-points) on 16 vCPUs, summing to 45 s.", "r²SCAN+SOC single point with band energies (45 atoms, 24 k-points, with a search for the band edges over many further k-points): 20 s on 16 vCPUs (AMD EPYC).", "Together these used 23 vCPU-minutes."]}}